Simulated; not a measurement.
{"formula": "LaCo3CuC", "space_group": "P6/mmm", "property": "magnetic ground state among collinear orders", "method": {"name": "r²SCAN", "program": "dft", "known_error": "On metals of V to Ni other than oxides and halides in our tests, it told rightly whether a magnet has a net moment or is an antiferromagnet in 82 of 96, made strong magnets' net moments 14% too large on average, and gave moments to 13 of 22 that have no magnetic order. Its competing phases and elements may have used any of our builds. Put on one zero, their energies agreed within 0.13 meV per atom in nine of ten, but about one magnetic run in fifty ended in another state."}, "notes": ["The moments are spins alone, and a site's is that within a sphere whose radius is about 0.4 of its atom's shortest bond.", "A label such as La1 counts that element's sites, in the structure's order.", "Moments that are too large can reverse the polarisation's sign, as they do in iron.", "r²SCAN puts the magnetic metals Cr, Fe and Co too low in energy beside many of their compounds, so one that has been made can seem unstable, most of all where that element is among its competing phases.", "In our tests r²SCAN made most magnetic metals' net moments too large, a few by over half. A weak moment can be several times too large, and even a large one may not be real."], "caution": "Some of these results are doubtful; see the notes after them.", "structure": {"cell": {"a": 5.121, "c": 6.674}, "sites": [["La", "1a", 0, 0, 0], ["La", "1b", 0, 0, 0.5], ["Co", "6i", 0.5, 0, 0.3079], ["Cu", "2c", "1/3", "2/3", 0], ["C", "2d", "1/3", "2/3", 0.5]], "relaxed_in": "r²SCAN", "starting_structure": "a calculated one, made by putting other elements into a structure from the Materials Project or the Crystallography Open Database and relaxing it with the learned potential PET-OMat"}, "values": {"magnetic_order": "ferrimagnetic", "kind_of_order_is_decided_in_this_method": true, "net_moment_μB_per_formula_unit": 0.3, "magnetisation_T": 0.047, "site_moments_μB": {"La1": -0.03, "La2": -0.03, "Co": [0.53, -0.64]}, "spin_polarisation_at_fermi_level_percent": -18, "list_of_orders": [{"order": "the ground state's order (spins opposed in 53% of the Co–Co pairs at 2.56 Å and none at 4.12 Å)", "energy_meV_per_magnetic_atom": -16.2}, {"order": "spins opposed in 2/3 of the Co–Co pairs at 2.56 Å and none at 4.12 Å (0.5 μB on only 2/3 of the Co)", "energy_meV_per_magnetic_atom": -8.3}, {"order": "parallel spins (0.3 μB on Co)", "energy_meV_per_magnetic_atom": 0}, {"order": "spins opposed in all of the Co–Co pairs at 2.56 Å and all at 4.12 Å (0.6 μB on only 1/3 of the Co)", "energy_meV_per_magnetic_atom": 0.7}]}, "ground_state": {"method": "r²SCAN", "program": "dft", "energy_above_hull_meV_per_atom": 125}, "notes_on_the_results": {"notes": ["By their coarse meshes of k-points, the list's energies can be several meV off.", "The polarisation is averaged over about 0.1 eV, and is negative since it favours the minority spin.", "Spins are opposed in 53% of the Co–Co pairs at 2.56 Å and in 2/3 at 3.62 Å.", "This is the lowest state found from 15 collinear starts. The list's distances and energies, per Co, are from rougher runs with fewer k-points, on the structure relaxed from parallel spins. With the two compared states relaxed and with the full k-points, this state lies 15.4 meV per Co below parallel spins. The list leaves out further states, from +2.4 up."]}}